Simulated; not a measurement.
{"step": "Al(CH3)3* + RuF5* → Al(CH3)3F* + RuF4*", "face": "Ru(0001)", "about": "Part of a network of reactions for the thermal atomic layer deposition of Ru on itself. The slab was cut from the crystal at rev-vdW-DF2's lattice (a = 2.711, c = 4.276 Å), and is 6.4 Å thick, with its lowest 50% of atoms held. In rev-vdW-DF2's tests of this slab with Cl, CO and an adatom, a finer k-mesh than the energies' moved an energy of adsorption by up to 0.01 eV (0.5%), a wider cell (where the site was the same) by 0.01 eV (0.6%), and more held layers by 0.07 eV (3.3%), where the percentages are of those energies' mean size.", "method": "Plane-wave PAW DFT in our DFT code. rev-vdW-DF2 made the structures and vibrations, from starts that learned potentials proposed, and r²SCAN+rVV10, optB88-vdW and RPBE are single points on those structures. optB88-vdW is close kin to rev-vdW-DF2, so their agreement shows little, and RPBE has no dispersion, so it binds large fragments too weakly. A star marks what is adsorbed. Each fragment is alone in its cell on a clean face, where a film that grows is crowded and rough. Energies are electronic, with no zero-point energy unless they say so. The slab is Ru100, with its lowest 50 atoms held, in a cell of 1.59 nm² by 25 Å, with a dipole correction. Its k-mesh is 2×2 shifted for structures and 3×3 shifted for energies, which are extrapolated from a Gaussian smearing of 0.2 eV. Each energy had a search for lower electronic states. rev-vdW-DF2's also tested for a magnet, and the other methods have spin only where it found one. Wavenumbers are with the slab held still, so by the reduced mass the stretch of a bond to one of its atoms is too low, by up to about half where that atom is much the lighter. Reactants and products are each at their lowest found, and apart, from runs that aren't among those timed here. For a metal complex that any cycle doses, a whole silane, H2, O2, O3 and N2O, that is only among the forms in which it lands from the gas. Atoms count as bonded within 1.22 times the sum of their covalent radii plus 0.1 Å, and hollows of different stacking aren't told apart.", "search": "The learned potential PET-MAD began 36 scans and 80 guesses with the bonds half made, and refined the lowest, which it also tried at 24 other places. Another learned potential climbed from 32 copies of the lowest tops. DFT tried 3 of the lowest paths, and a lower one may exist. Moves between sites and conformers are taken to be faster than the step. One calculator jumped between all these structures, which is the likely cause of any warning on its trajectory's energy.", "known_errors": ["Against 15 barriers of small molecules on Ru, Rh, Ir and NiAl, derived from measurements (three are those of functionals that match molecular beams, one of them RPBE), the mean absolute error was 0.41 eV (46% of the mean size) in rev-vdW-DF2, 0.50 (55%) in r²SCAN+rVV10, 0.35 (39%) in optB88-vdW and 0.16 (18%) in RPBE. On average rev-vdW-DF2 put the 7 from the gas 0.56 eV (77%) too low, the 5 splittings on the surface 0.29 eV (31%) too low and the 3 recombinations 0.28 eV (22%) too high. In rev-vdW-DF2, 29 differences between them of over 0.2 eV (0.87 on average) were 58% off, and 86% had the right sign. So rev-vdW-DF2 missed our pass mark (0.2 eV and 25%, with differences under 50% off and 85% right in sign). RPBE met it. Trends between faces are barely tested. No measured case had a halogen, a precursor or a large ligand, or was on Mo or a silicide.", "In all 26 whole reactions that were checked against tabulated enthalpies (of metal halides, carbonyls and RuO₄), all four methods put the way from the gaseous precursor to the film too far uphill, by a mean 1.6 to 1.9 eV a molecule (47% to 57% of the mean size). Their spread doesn't show this error, and how it's shared among the steps is unknown.", "A random 162 steps were searched again on PET-MAD alone, about three times as hard and from another seed. In rev-vdW-DF2 its top was over 0.1 eV lower (about 14% of a typical barrier) in 24, and that much higher in 11. Only 10 of the lower ones were converged saddles that lead to the products, and those were at most 0.5 eV lower.", "As a test of the program alone, VASP made r²SCAN+rVV10 single points on the same structures for 1099 steps of smaller fragments without spin. Its barriers differed from our DFT code's by a mean 0.004 eV (0.6% of their mean size), and by at most 0.03."], "outcome": "On the lowest proposed path DFT found no saddle, and its start relaxed straight to the products. The top is no stationary point: DFT relaxed it with its reacting coordinates held where PET-MAD's path was highest, and with springs on any other bond within the adsorbate that was about to part. Its distances from the slab were held too, as a first relaxation slid away from that point or was otherwise unsound.", "top_above_the_reactants_eV": {"rev-vdW-DF2": 0.43, "r²SCAN+rVV10": 0.58, "optB88-vdW": 0.35, "RPBE": 0.7, "range": "0.35 eV, 68% of their mean size (0.23 eV without RPBE)"}, "reaction_energy_eV": {"rev-vdW-DF2": -1.82, "r²SCAN+rVV10": -1.79, "optB88-vdW": -1.84, "RPBE": -1.71, "range": "0.13 eV, 7% of their mean size (0.05 eV without RPBE)", "signs": "agree"}, "rates": {"about": "By transition-state theory, at kT/h over the highest in free energy of the top and the two sides, with no tunnelling, diffusion or count of equivalent paths. Where two fragments meet, a constant is per site, and is to be multiplied by both coverages. The adsorbate's atoms vibrate harmonically on a rigid slab, with imaginary modes and those under 50 cm⁻¹ raised to that, which understates the entropy of what is loosely bound.", "forward": {"rev-vdW-DF2_zero_point_change_to_the_top_eV": 0.03, "rev-vdW-DF2_prefactor_over_the_top_at_300_°C_per_s": "6.2e+12", "log10_rate_constant_per_s": {"r²SCAN+rVV10": [6.3, 7.4, 8.2], "optB88-vdW": [9.4, 9.9], "RPBE": [5.0, 6.3, 7.3], "range_without_RPBE": [2.4, 2.0, 1.7]}}, "backward": {"rev-vdW-DF2_zero_point_change_to_the_top_eV": 0.04, "rev-vdW-DF2_prefactor_over_the_top_at_300_°C_per_s": "3.4e+12", "log10_rate_constant_per_s": {"rev-vdW-DF2": [-11.9, -7.6, -4.6], "r²SCAN+rVV10": [-13.1, -8.6, -5.5], "optB88-vdW": [-11.2, -7.0, -4.1], "RPBE": [-13.6, -9.0, -5.8], "range": [2.4, 2.0, 1.7], "range_without_RPBE": [1.9, 1.6, 1.4]}}}, "in_rev-vdW-DF2": {"apart": {"Al(CH3)3*": "Al to 3 Ru; C to 1 Ru (×3)", "RuF5*": "Ru to 3 Ru; F to 1 Ru (×4)", "Al(CH3)3F*": "Al to 3 Ru; C to 2 Ru (×2); H to 1 Ru (×2); F to 1 Ru", "RuF4*": "Ru to 1 Ru; F to 1 Ru (×4)"}, "along_the_path": {"top": {"eV_against_the_top_on_the_structures_mesh": 0.0, "parting_Ru14–F16_Å": 2.17, "forming_Al1–F16_Å": 3.32, "bonded": "Al to 3 Ru; C to 1 Ru (×2); Ru to 3 Ru; F to 1 Ru (×4)"}, "after": {"eV_against_the_top_on_the_structures_mesh": -3.79, "parting_Ru14–F16_Å": 3.6, "forming_Al1–F16_Å": 1.76, "bonded": "Al to 2 Ru; C to 3 Ru (×2); Ru to 3 Ru; F to 1 Ru (×4)"}}, "at_the_top": {"bonds_to_the_slab_Å": {"Al1–Ru(s)": [2.57, 2.58, 2.68], "C2–Ru(s)": [2.21], "C6–Ru(s)": [2.32], "Ru14–Ru(s)": [2.39, 2.98, 2.98], "F16–Ru(s)": [2.13], "F17–Ru(s)": [2.11], "F18–Ru(s)": [2.11], "F19–Ru(s)": [2.09]}, "own_bonds_Å": {"Al1–C2": 2.42, "Al1–C6": 2.17, "Al1–C10": 1.96, "Ru14–F15": 1.96, "Ru14–F16": 2.17, "Ru14–F17": 2.0, "Ru14–F18": 2.0, "Ru14–F19": 2.17}, "bader_charge_e": -1.08, "bader_charges_e": {"Al1": 2.1, "C2": -0.38, "C6": -0.56, "C10": -0.68, "Ru14": 1.34, "F15": -0.61, "F16": -0.63, "F17": -0.59, "F18": -0.59, "F19": -0.62}, "work_function_eV": {"clean": 5.29, "with_it": 5.28}, "d_band_centre_of_the_bonded_atoms_when_clean_eV": -1.46, "largest_move_of_a_slab_atom_Å": 0.12, "structure_Å": "Al1 0.00 0.00 2.13; C2 1.91 1.48 2.20; H3 1.19 1.51 3.04; H4 2.22 2.56 2.17; H5 2.77 0.90 2.55; C6 -1.29 1.73 2.31; H7 -1.17 1.20 3.30; H8 -2.37 1.92 2.35; H9 -0.73 2.68 2.41; C10 0.74 -1.12 3.56; H11 0.50 -0.72 4.56; H12 1.83 -1.19 3.45; H13 0.30 -2.12 3.49; Ru14 -3.38 -1.80 2.17; F15 -2.12 -0.92 3.39; F16 -1.55 -2.93 1.99; F17 -3.89 -3.73 2.14; F18 -5.36 -1.48 2.14; F19 -3.76 0.34 2.00; Ru(s) 0.10 -1.40 -0.03; Ru(s) -1.27 0.99 0.11; Ru(s) 1.46 0.96 0.09; Ru(s) -4.03 -3.79 0.04; Ru(s) -5.43 -1.41 0.03; Ru(s) -2.64 -1.37 -0.06; Ru(s) -1.27 -3.72 0.02; Ru(s) -4.00 0.95 0.02"}}, "notes": ["Whatever has over nine atoms other than H is in a wider cell than the rest. Each energy is taken against its own cell's clean slab.", "Past the top further bonds part, to give Al(CH3)F2* + RuF3* + 2 CH3*, so the path doesn't end at the equation's products, and any backward rate follows only from detailed balance."], "doubts": ["Some of these results are doubtful; see the notes after them."], "notes_on_the_results": {"doubts": ["Al(CH3)3F* is 1.31 eV higher in rev-vdW-DF2 in the lowest pose found with no bond past the usual limit.", "Al(CH3)3F* has a pose 0.19 eV lower in rev-vdW-DF2 that counts as broken, though its Al–C distance is only 2.76 Å, so its energy depends on where a bond is taken to end."]}, "run_times": ["a search for a fragment's poses with the learned potential PET-MAD (113 atoms): 1,029 s on 16 vCPUs (AMD EPYC).", "a search for a step's saddles with the learned potential PET-MAD (119 atoms): 5,305 s on 16 vCPUs (AMD EPYC).", "rev-vdW-DF2 search for a saddle and its ends in our DFT code, with the learned potential PET-MAD choosing the steps, 3 runs (119 atoms): 3,194 to 11,135 s each on 16 vCPUs (Intel Xeon).", "rev-vdW-DF2 relaxation of a slab in our DFT code (100 atoms): 82 s on 16 vCPUs (AMD EPYC).", "rev-vdW-DF2 single point on a slab in our DFT code, with a search for lower electronic states, 3 runs (100 to 119 atoms): 47 to 1,550 s each on 16 vCPUs (AMD EPYC).", "r²SCAN+rVV10 single point on a slab in our DFT code, with a search for lower electronic states, 2 runs (100 to 119 atoms): 266 to 753 s each on 16 vCPUs (AMD EPYC, Intel Xeon).", "optB88-vdW single point on a slab in our DFT code, with a search for lower electronic states, 2 runs (100 to 119 atoms): 78 to 231 s each on 16 vCPUs (AMD EPYC, Intel Xeon).", "RPBE single point on a slab in our DFT code, with a search for lower electronic states, 2 runs (100 to 119 atoms): 54 to 162 s each on 16 vCPUs (AMD EPYC, Intel Xeon).", "searches for saddles and their ends with a learned potential, and not DFT (119 atoms): 93 s on one shared H100.", "rev-vdW-DF2 relaxation of a held top in our DFT code, with the learned potential PET-MAD choosing the steps (119 atoms): 359 s on 16 vCPUs (Intel Xeon).", "rev-vdW-DF2 force constants of an adsorbate by finite differences in our DFT code, 4 runs (119 atoms): 1,042 to 2,225 s each on 16 vCPUs (AMD EPYC, Intel Xeon)."]}